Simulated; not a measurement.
{"formula": "Ca3LaTe4", "space_group": "Cmmm", "property": "orbital make-up of the electronic states", "method": {"name": "r²SCAN+rVV10, with Löwdin's projections of the states", "program": "our DFT code", "known_error": "In our tests on 61 crystals, our DFT code and VASP agreed within 0.05 eV on a centre and 1 point on a share nine times in ten, but another choice of orbitals often changes a share by 10 to 60% of itself, and typically moves a centre by 0.1 eV, or by 0.3 for an early metal's d and 0.7 for a metal's p."}, "notes": ["Our DFT code projects the states on free atoms' orbitals, made orthogonal by Löwdin's method, and our own script averages over energy, so counts and shares are approximate.", "A shell's centre is the mean energy of the middle 80% of its filled states, over all its element's atoms, and its marks are the means around their 10% and 90% points. Its count includes its share of the bonds, so a formally empty shell has one too.", "Energies are from the Fermi level, and states are counted down to −12 eV, or −17 for La 5d, Te 5s and Te 5p. A shell may have gaps between its marks, so its centre is a mean and needn't be a level. Weight in a distant band can pull a mark far out, and the centre too.", "Densities of states are of both spins, and are converged to about 5%, except beside narrow peaks and in dips. Those at the Fermi level are averaged over about 0.1 eV, so beside a steep edge they take in its tail.", "The rest of the states lies in shells that aren't named, such as most elements' outer s, or in no orbital, as between the atoms. Most metals' empty p shells aren't projected on, so their neighbours' counts and shares take in part of that weight.", "The empty d shell of Ca is projected on for the shares, and not for the counts.", "The d shells of Ca and La are wide enough to take in part of the neighbours' states, so their weight in the filled states and at the Fermi level can be too high.", "The f shell of La is empty in the free atom, so its count is mixed in from other states, and its weight in the filled states and at the Fermi level depends much on the projection.", "These states are calculated without spin–orbit coupling, which would split Te 5p."], "values": {"filled_shells": {"La 5d": {"electrons_per_atom": 2.2, "centre_eV": null, "lower_mark_eV": null, "upper_mark_eV": -0.2}, "La 4f": {"electrons_per_atom": 0.2, "centre_eV": -2.85, "lower_mark_eV": -4.2, "upper_mark_eV": -0.2}, "Te 5s": {"electrons_per_atom": 1.8, "centre_eV": -12.25, "lower_mark_eV": -12.5, "upper_mark_eV": -12.1}, "Te 5p": {"electrons_per_atom": 5.1, "centre_eV": -3.85, "lower_mark_eV": -5.0, "upper_mark_eV": -3.0}}, "states_at_the_fermi_level_per_eV_per_atom": 0.29, "mean_states_per_eV_per_atom_in_ranges_from_the_fermi_level": {"−1.5 to 0 eV": 0.083, "−0.3 to 0 eV": 0.24, "0 to 0.3 eV": 0.39, "0 to 1.5 eV": 1.53}, "shares_at_the_fermi_level_percent": {"La 5d": 48, "Ca 3d": 33, "Te 5p": 6, "La 4f": 6, "the rest": 7}, "states_at_the_fermi_level_per_eV_per_atom_of_its_element": {"Ca 3d": 0.26, "La 5d": 1.11, "La 4f": 0.14, "Te 5s": 0.002, "Te 5p": 0.037}}, "structure": {"cell": {"a": 9.032, "b": 12.743, "c": 4.488}, "sites": [["Ca", "2a", 0, 0, 0], ["Ca", "4f", 0.25, 0.25, 0.5], ["La", "2b", 0.5, 0, 0], ["Te", "4h", 0.2432, 0, 0.5], ["Te", "4i", 0, 0.2471, 0]], "relaxed_in": "r²SCAN+rVV10", "starting_structure": "a calculated one from the Alexandria database"}, "ground_state": {"method": "r²SCAN+rVV10", "program": "our DFT code", "energy_above_hull_meV_per_atom": 33, "magnetic_order": "none"}, "notes_on_the_results": {"notes": ["Part of La 5d lies far down, among the s bands, which pull its lower mark down to −9.4 eV, and can pull its centre too, which comes out at −3.52 eV, so neither is given as a value.", "Within 1.5 eV of the Fermi level the density of states, per eV and atom and averaged over about 0.1 eV, is highest (4.97) at +1.15 eV. It stays above half of that from +0.93 to +1.28 eV. Unaveraged, it is under 0.002, as in a gap or a very light band, from about −2.28 to −0.83 eV."]}, "run_times": {"this_property": ["Our DFT code, r²SCAN+rVV10 single point with density of states, 2 runs (8 atoms, 200 k-points, 1,215-point k-mesh for the density of states): 27 to 29 s each on 16 vCPUs (AMD EPYC).", "Of these, the runs added for the analysis of the shells (methods run: r²SCAN+rVV10) used 7.2 vCPU-minutes.", "Of these, the runs added for the analysis of the Fermi level (methods run: r²SCAN+rVV10) used 7.7 vCPU-minutes.", "A calculation may also rest on runs that weren't added for it."]}}